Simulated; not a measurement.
{"formula": "NiRh9Ir2", "space_group": "P4/mmm", "property": "orbital make-up of the electronic states", "method": {"name": "r²SCAN, with Löwdin's projections of the states", "program": "our DFT code", "known_error": "In our tests on 61 crystals, our DFT code and VASP agreed within 0.05 eV on a centre and 1 point on a share nine times in ten, but another choice of orbitals often changes a share by 10 to 60% of itself, and typically moves a centre by 0.1 eV, or by 0.3 for an early metal's d and 0.7 for a metal's p."}, "notes": ["Our DFT code projects the states on free atoms' orbitals, made orthogonal by Löwdin's method, and our own script averages over energy, so counts and shares are approximate.", "A shell's centre is the mean energy of the middle 80% of its filled states, over all its element's atoms, and its marks are the means around their 10% and 90% points. Its count includes its share of the bonds, so a formally empty shell has one too.", "Energies are from the Fermi level, and states are counted down to −12 eV. A shell may have gaps between its marks, so its centre is a mean and needn't be a level. Weight in a distant band can pull a mark far out, and the centre too.", "Densities of states are of both spins, and are converged to about 5%, except beside narrow peaks and in dips. Those at the Fermi level are averaged over about 0.1 eV, so beside a steep edge they take in its tail.", "The rest of the states lies in shells that aren't named, such as most elements' outer s, or in no orbital, as between the atoms. Most metals' empty p shells aren't projected on, so their neighbours' counts and shares take in part of that weight.", "These states are calculated without spin–orbit coupling, which would split Ir 5d.", "The remaining notes are on the crystal's structure and ground state.", "r²SCAN can give a metal moments that are too large, or that the real one lacks, and can choose the wrong order."], "caution": "The crystal's structure or ground state is in some doubt; see the notes after the results.", "structure": {"cell": {"a": 3.791, "c": 11.348}, "sites": [["Ni", "1a", 0, 0, 0], ["Rh", "1c", 0.5, 0.5, 0], ["Rh", "2e", 0, 0.5, 0.5], ["Rh", "2h", 0.5, 0.5, 0.3332], ["Rh", "4i", 0, 0.5, 0.1638], ["Ir", "2g", 0, 0, 0.3291]], "relaxed_in": "r²SCAN", "starting_structure": "a calculated one from the Alexandria database"}, "values": {"filled_shells": {"Ni 3d": {"electrons_per_atom": 8.7, "centre_eV": -2.11, "lower_mark_eV": -4.1, "upper_mark_eV": -0.6}, "Rh 4d": {"electrons_per_atom": 8.2, "centre_eV": -3.2, "lower_mark_eV": -5.8, "upper_mark_eV": -0.7}, "Ir 5d": {"electrons_per_atom": 7.8, "centre_eV": -3.67, "lower_mark_eV": -6.0, "upper_mark_eV": -0.8}}, "states_at_the_fermi_level_per_eV_per_atom": 1.11, "mean_states_per_eV_per_atom_in_ranges_from_the_fermi_level": {"−1.5 to 0 eV": 1.27, "−0.3 to 0 eV": 1.13, "0 to 0.3 eV": 1.24, "0 to 1.5 eV": 1.03}, "shares_at_the_fermi_level_percent": {"Rh 4d": 71, "Ir 5d": 16, "Ni 3d": 8, "the rest": 5}, "states_at_the_fermi_level_per_eV_per_atom_of_its_element": {"Ni 3d": 1.07, "Rh 4d": 1.05, "Ir 5d": 1.08}}, "ground_state": {"method": "r²SCAN", "program": "our DFT code", "energy_above_hull_meV_per_atom": 19, "magnetic_order": "antiferromagnetic", "kind_of_order_is_decided_in_this_method": false}, "notes_on_the_results": {"notes": ["Within 1.5 eV of the Fermi level the density of states, per eV and atom and averaged over about 0.1 eV, is highest (1.68) at +0.55 eV. Within 1.5 eV of the Fermi level it is lowest (0.20) at the upper end of that range.", "The remaining notes are on the crystal's structure and ground state.", "The magnetic order is undecided, since the lowest states are too close to rank with confidence."]}, "run_times": {"this_property": ["Our DFT code, r²SCAN single point with density of states (24 atoms, 243 k-points, 867-point k-mesh for the density of states, spin-polarised): 69 s on 16 vCPUs (AMD EPYC)."]}}